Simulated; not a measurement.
{"formula": "TiRh2Pt5", "space_group": "Pbam", "property": "optical response and colour of a metal", "method": {"name": "r²SCAN", "program": "dft", "known_error": "In our tests on 21 metals, its reflectance near 633 nm missed the measured one by 4 percentage points in the median, but by 19 to 28 in copper, TiN and AuAl₂, and in an earlier test by 38 in VN."}, "notes": ["The spectrum is that of independent particles, without local fields or spin–orbit coupling. The free electrons' damping isn't calculated, but taken as 0.1 eV. The transitions between bands are smeared by 0.1 eV, and their lifetimes, which would smooth peaks and dips, are left out.", "A reflectance is a flat surface's at normal incidence, and the colour is that of its mirror reflection in daylight. They and ε are means over polarisations. The film is free-standing and has that mean ε, and the sunlight is AM1.5G. The sphere is far smaller than the wavelength, and a value for a range is a mean over photon energy.", "The lowest plasmon is taken as the first energy at which ε₁ rises through zero with an ε₂ under 2, or under 5 if that zero is sharp."], "values": {"unscreened_plasma_energy_of_free_electrons_eV": 3.75, "least_unscreened_plasma_energy_over_polarisations_eV": 2.72, "polarisation_of_plasmon_and_onset": "along a", "lowest_plasmon_eV": null, "interband_onset_eV": null, "reflectance_percent": {"450 nm": 72, "550 nm": 71, "633 nm": 72, "650 nm": 72}, "permittivity_at_633_nm": {"ε1": -17, "ε2": 41}, "interband_ε2": {"0.5 eV": 167, "0.75 eV": 99, "1 eV": 69, "1.25 eV": 64, "1.5 eV": 56, "2 eV": 40, "3 eV": 17, "5 eV": 6.0}, "plasmonic_quality_−ε1/ε2_at_633_nm": 0.41, "colour_CIELAB": {"L*": 88, "a*": 0, "b*": 0, "C*": 0}, "sunlight_absorbed_by_an_opaque_piece_percent": 27, "daylight_through_a_10_nm_film_percent": 10, "width_of_hyperbolic_range_eV": 0.0, "absorption_of_a_small_sphere_in_water_um2_per_um3": {"400 to 700 nm": 8.2, "700 to 1350 nm": 2.4}, "mean_interband_ε2_from_800_to_2500_nm": 83}, "structure": {"cell": {"a": 5.478, "b": 11.169, "c": 3.871}, "sites": [["Ti", "2a", 0, 0, 0], ["Rh", "4h", 0.243, 0.1215, 0.5], ["Pt", "2c", 0, 0.5, 0], ["Pt", "4g", 0.0051, 0.7589, 0], ["Pt", "4h", 0.2477, 0.3786, 0.5]], "relaxed_in": "r²SCAN", "starting_structure": "a calculated one from the Alexandria database"}, "ground_state": {"method": "r²SCAN", "program": "dft", "energy_above_hull_meV_per_atom": 27, "magnetic_order": "none"}, "notes_on_the_results": {"notes": ["The free electrons' plasma energy is 3.75 eV (4.8 along a, 2.7 along b and 3.5 along c). The plasmon is given for light polarised along a, where the crystal conducts best. That polarisation's ε₁ first rises through zero at 8.77 eV, but with an ε₂ of 3.2 that is too damped to count as a plasmon. With such a loss a zero counts only if its width is under a fifth of its energy, and this one's width is 6.37 eV. That polarisation has no plasmon up to 24 eV.", "For light polarised along a, the ε₂ of the transitions between bands is already over 1 at 0.3 eV, the lowest energy that is looked at, so no onset is given.", "At 633 nm, depending on the polarisation, it reflects 72% along a, 71% along b and 73% along c, a contrast of 3 points by the unrounded values.", "The absorption of a small sphere of it in water has no strong, clear peak between 0.5 and 5 eV, but rises to 84 μm² per μm³ by 5 eV. The sphere's plasmon needs ε₁ near −3.5 and a small ε₂.", "From 0.78 eV to 1.24 eV, ε₁ is negative for one polarisation and positive for another, and that is the widest of several such stretches. But to count as hyperbolic it has to be larger in size than ε₂ in both, and no such range is 0.05 eV wide. Within that stretch it comes nearest at 0.92 eV, where ε is −53 + 65i along a, 6.0 + 82i along b and −22 + 82i along c."]}, "run_times": {"this_property": ["r²SCAN single point with independent-particle optics (16 atoms, 252 k-points, 126-point k-mesh for the optics, 291 bands, k·p interpolation between the k-points): 6.1 min on 4 vCPUs (AMD EPYC)."]}}